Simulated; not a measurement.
{"formula": "ZnGa2O4", "space_group": "Fd-3m", "property": "the electronic and static permittivities, Born charges and optical vibrations at Γ", "method": {"name": "the dielectric response, starting from the crystal as relaxed in HSE06", "program": "our DFT code", "run_in": "HSE06", "as_run": ["Our DFT code calculated the response to a field and the vibrations at Γ by perturbation theory in HSE06, for the relaxed crystal."], "by_quantity": ["birefringence: HSE06, of the electrons alone, at long wavelengths; in size", "refractive index: HSE06, of the electrons alone, at long wavelengths"], "in_general": "Perturbation theory gives the electronic permittivity and, except in most magnets, the Born charges. Where it can't take the ground state's functional, another stands in. Harmonic vibrations give the ions' part. Against measurements, r²SCAN's electronic permittivity was typically 5% off (HSE06's 2%), at worst 31% high or 66% low, and the top frequency 3%. Across 120 crystals, r²SCAN's static permittivity was typically 4% off below 20, and 21% above. Our DFT code gives the electrons' response and force constants. A repeat uses VASP. Our own scripts take slopes where runs give only forces or Berry phases, impose symmetry and sum rules, find the modes, and apply Gonze and Lee's formulas."}, "notes": ["Our DFT code calculated the response to a field and the vibrations at Γ by perturbation theory in HSE06, for the relaxed crystal."], "values": {"electronic_permittivity": 3.65, "static_permittivity": 10.5, "refractive_index": 1.91, "birefringence": 0, "lowest_optical_vibration_at_Γ_in_cm⁻¹": 135, "highest_vibration_at_Γ_without_the_longitudinal_shift_in_cm⁻¹": 716, "highest_vibration_at_Γ_with_the_longitudinal_shift_in_cm⁻¹": 716}, "structure": {"origin_choice": 2, "cell": {"a": 8.336}, "sites": [["Zn", "8a", 0.125, 0.125, 0.125], ["Ga", "16d", 0.5, 0.5, 0.5], ["O", "32e", 0.2619, 0.2619, 0.2619]], "relaxed_in": "HSE06", "starting_structure": "a calculated one from the Materials Project"}, "notes_on_the_results": {"notes": ["Electronic permittivity ε∞, with the ions held: 3.65. Well below the gap and above the vibrations, the mean gives a refractive index of 1.910.", "Born charges in e, as means over directions: Zn +2.26, Ga +3.12 (principal values +2.83, +2.83 and +3.69), O −2.12 (principal values −2.37, −2.00 and −2.00).", "Static permittivity, with the ions free and the cell held: 10.5. Of the 6.85 that the ions add to the mean, 4.57 comes from the vibration at 395 cm⁻¹ (kinetic energy 65% O and 34% Ga) and 1.62 from that at 329 cm⁻¹ (69% Ga, 19% Zn and 12% O). The lowest vibration that adds 0.1 or more is at 175 cm⁻¹ (55% Zn and 38% Ga), and adds 0.28. The polar vibrations' mean frequency, weighted by what each adds and taken over inverse squares, is 355 cm⁻¹.", "Optical vibrations at Γ, without the longitudinal shift, in cm⁻¹: 135 (×3), 175* (×3), 186 (×3), 218 (×2), 327 (×3), 329* (×3), 366 (×2), 395* (×3), 405, 420 (×3), 461 (×3), 556* (×3), 557 (×2), 612 (×3), 699, 716. Those marked * are infrared-active. The lowest one's kinetic energy is 94% Ga, and the highest one's 100% O. With the field that a long polar wave brings, the polar vibrations reach 679 cm⁻¹ at most, so the highest frequency is still the 716 of one that isn't polar."]}, "run_times": {"this_calculation": ["Our DFT code, HSE06 DFPT Γ-point phonons with their ground state (14 atoms, 4×4×4 k-mesh): 12 min on 16 vCPUs (Intel Xeon).", "Our DFT code, HSE06 single point (14 atoms, 16 k-points): 15 s on 16 vCPUs (Intel Xeon).", "Our DFT code, HSE06 DFPT permittivity and Born charges with their ground state (14 atoms, 16 k-points, 32-point k-mesh for the field's response in a reduced basis, 2×2×2 k-mesh for the exact exchange in that response): 5.2 min on 16 vCPUs (Intel Xeon).", "Together these used 4.6 vCPU-hours."]}}